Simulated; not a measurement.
{"formula": "BaCO3", "space_group": "Pmmn", "property": "lattice thermal conductivity", "of": {"temperature_K": 600}, "method": {"name": "the phonons' Boltzmann equation with three-phonon, four-phonon and isotope scattering, and wave-like tunnelling between branches, on forces from r²SCAN", "program": "The DFT code, phono3py 4.13 and FourPhonon 1.3, with our own scripts for the force constants", "known_error": "In our tests near 300 K, some in PBEsol, crystals that were too anharmonic for this method or had imaginary modes came out at 0.3 to 4 times the measured value."}, "notes": ["The crystal is taken as perfectly ordered, and any mixing of its elements on one kind of site, as in a solid solution, would usually lower the conductivity, and greatly if their masses differ widely.", "An element's sites are numbered in the order in which the structure lists them.", "Wavevectors q are in the reciprocal axes of the conventional cell.", "The remaining notes are on the crystal's structure and ground state.", "The gap in r²SCAN is typically 20 to 30% too narrow, by our tests."], "caution": "Some of these results are doubtful; see the notes after them.", "structure": {"origin_choice": 2, "cell": {"a": 5.188, "b": 5.539, "c": 4.627}, "sites": [["Ba", "2a", 0.25, 0.25, 0.1226], ["C", "2b", 0.25, 0.75, 0.4952], ["O", "2b", 0.25, 0.75, 0.216], ["O", "4e", 0.25, 0.5486, 0.6342]], "relaxed_in": "r²SCAN", "starting_structure": "a calculated one from the Materials Cloud three-dimensional crystals database, as copied in the data set Massive Atomic Diversity"}, "values": {"conductivity_W_per_m_K": null}, "ground_state": {"method": "r²SCAN", "program": "dft", "energy_above_hull_meV_per_atom": 47, "magnetic_order": "none"}, "notes_on_the_results": {"notes": ["The conductivity isn't settled, since the calculation gives its phonons a mean width of 19.5% of their frequencies, counting none as over 100%, which is too wide for the method, whose limit is 8%. That width may be the method's error, since the crystal has stiff bonds, with phonons up to 1532 cm⁻¹, and where such bonds swing, as in a molecular ion, this method can overstate four-phonon scattering. Without four-phonon scattering, whose calculated rates are unsure once they are so high, the mean width would be 6.1%. The fitted force constants give no imaginary phonon.", "The solution itself came to 0.88 W/(m K), as a mean over directions. That and the figures below may be far off, and count as no values. In our tests, crystals that were too anharmonic mostly came out at 0.4 to 0.9 times their measured conductivities, but CuI at 4 times. The force constants were fitted to the forces in 128 randomly displaced supercells, with Born charges found by perturbation theory with r²SCAN.", "By direction, the solution came to 0.63 W/(m K) along a, 1.02 along b and 1.00 along c.", "The heat capacity is 2.61 MJ/(m³ K). In displacements as large as classical thermal motion's, the cubic forces are 19% of the harmonic ones. The strongest bonds set that figure, which says little of a loosely held atom. Over all the modes, most of which carry little heat, the phonons' widths are on average 19.5% of their frequencies, and would be 6.1% without four-phonon scattering. Four-phonon collisions make 38% of the scattering of those that carry the heat.", "Half of the heat is carried by phonons below 55 cm⁻¹, and nine tenths below 215, in a spectrum that reaches 1532 and whose widest gap runs from 272 to 683. Half is carried by free paths of over 1.9 nm, in modes that hold 1.3% of the heat capacity. Half is carried by phonons that are faster than 2.3 km/s, and half by those that live longer than 0.92 ps. These medians follow whichever modes still carry the heat, so more scattering can raise them.", "By frequency, in steps of 100 cm⁻¹ from zero, the shares of the heat are 68, 19, 6, 0, 0, 0 and 3%, with 3% above 700. By branch, counted from the lowest at each wavevector, the first 6 carry 11, 25, 28, 3, 2 and 2%, and the other 24 together 29%.", "These are the 8 modes with the largest shares of the heat on this mesh of 891 wavevectors, each with its number of equivalent wavevectors, its frequency, speed and lifetime, and their joint share: branch 3 at q = (0, 1/9, 0), ×2, 37 cm⁻¹, 5.4 km/s, 5.5 ps, 4.3%; branch 3 at q = (0, 0, 1/11), ×2, 38 cm⁻¹, 5.6 km/s, 5.0 ps, 4.2%; branch 2 at q = (0, 1/9, 1/11), ×4, 31 cm⁻¹, 3.0 km/s, 7.4 ps, 3.1%; branch 3 at q = (0, 1/9, 1/11), ×4, 51 cm⁻¹, 5.1 km/s, 2.7 ps, 3.1%; branch 3 at q = (1/9, 1/9, 0), ×4, 44 cm⁻¹, 4.7 km/s, 2.9 ps, 3.1%; branch 3 at q = (1/9, 1/9, 1/11), ×8, 53 cm⁻¹, 4.5 km/s, 1.4 ps, 2.5%; branch 2 at q = (1/9, 1/9, 1/11), ×8, 34 cm⁻¹, 2.9 km/s, 2.9 ps, 2.0%; branch 2 at q = (0, 0, 1/11), ×2, 20 cm⁻¹, 3.0 km/s, 8.5 ps, 1.9%. The modes nearest Γ also stand for the longer waves that the mesh misses, so their shares, and those of the lowest frequencies, depend on the mesh. The four-phonon rates are sampled at random, so the lifetime and share of a mode that is scattered mostly that way can be far off.", "It would be 68% higher without four-phonon scattering, the same with one isotope of each element, and 1% lower by relaxation times, which treat every collision as resisting the flow. Tunnelling between modes gives 45% of it, or 0.40 W/(m K), which is left out of the shares of the heat above. Our own correction for the longest sound waves, which phono3py's mesh samples poorly, gives 7% of the conductivity. In grains of 100 nm, whose walls scatter every phonon, it is 0.85 W/(m K), or 97% as much. That includes 0.40 W/(m K) of tunnelling, which was calculated again with the walls' scattering added to the modes' widths. Of the heat in those grains, tunnelling aside, half is carried below 61 cm⁻¹ and nine tenths below 226, and the lowest three branches carry 61%. With tunnelling, the conductivity within such a grain is 0.62 W/(m K) along a, 0.97 along b and 0.96 along c. Tunnelling isn't calculated again for the mean values without four-phonon scattering and with one isotope of each element, but is held at 0.40 W/(m K).", "By the fitted force constants, the lowest optical mode at Γ is 83 cm⁻¹, moving the atoms mostly along c, with 97% of its kinetic energy on Ba; and the lowest mode of the waves that double the cell, at q = (1/2, 0, 0), is 48 cm⁻¹, moving the atoms mostly along c, with 75% of its kinetic energy on Ba and 22% on O (11% on O1 and 11% on O2). A mode can be low because its atoms are heavy, so these shares needn't show which atom is held most loosely.", "At 600 K its phonons are strongly damped. Heat then also shifts their frequencies, which is left out, and can change the value by a third or more. The widths and the four-phonon share may be too high, and the conductivity too low, since the crystal has stiff bonds, with phonons up to 1532 cm⁻¹, and where such bonds swing, as in a molecular ion, this method can overstate four-phonon scattering.", "A separate calculation of its harmonic spectrum, by frozen waves, found no imaginary mode at its own wavevectors.", "The remaining notes are on the crystal's structure and ground state.", "The crystal lies 47 meV per atom above another structure of this formula, a measured one (COD 9013804) in space group Pnma."]}, "run_times": {"this_property": ["Drawing of randomly displaced supercells: 2 s on 4 vCPUs (AMD EPYC).", "r²SCAN single point, 122 runs: from 9 s (30 atoms, 2×2×2 k-mesh) to 26 s (50 atoms, 2×2×2 k-mesh) on 4 vCPUs, summing to 34 min.", "r²SCAN single point, 10 runs (50 atoms): from 7 s (9 k-points) to 12 s (12 k-points) on 16 vCPUs (AMD EPYC), summing to 96 s.", "r²SCAN DFPT permittivity and Born charges with their ground state (10 atoms, 72 k-points, further k-points of its own for the field's response): 5 s on 16 vCPUs (AMD EPYC).", "phono3py and FourPhonon, phonon Boltzmann transport with three-phonon scattering and randomly sampled four-phonon processes, after a fit of force constants to given forces (10 atoms, 891 three-phonon q-points): 3.0 min on 16 vCPUs (AMD EPYC).", "Together these used 3.5 vCPU-hours."]}}